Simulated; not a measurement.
{"formula": "RbCeAlS4", "space_group": "P2_1/m", "property": "band gap", "method": {"name": "HSE06, without phonons or spin–orbit coupling, but for the values that name the coupling", "program": "dft", "known_error": "In our three tests on gaps that end in an empty f level, HSE06 without spin–orbit coupling lay 0 to 1.1 eV above the measured optical gap."}, "notes": ["The remaining notes are on the crystal's structure and ground state.", "r²SCAN leaves the 4f electron of trivalent Ce at the Fermi level, which can make an insulator a metal. A partly filled 4f shell has several states in r²SCAN, and a calculation can end in one that is up to 0.1 eV per atom above the lowest."], "caution": "The crystal's structure or ground state is in some doubt; see the notes after the results.", "values": {"band_gap_eV": 1.37, "gap_type": "direct", "valence_top_at": "Γ", "conduction_bottom_at": "Γ", "least_direct_gap_eV": 1.37, "band_gap_with_spin_orbit_eV": 1.28}, "structure": {"cell": {"a": 6.51, "b": 6.545, "c": 8.964, "beta": 108.82}, "sites": [["Rb", "2e", 0.24, 0.25, 0.4423], ["Ce", "2e", 0.2668, 0.25, 0.9461], ["Al", "2e", 0.7236, 0.25, 0.8289], ["S", "2e", 0.9239, 0.25, 0.6719], ["S", "2e", 0.9433, 0.25, 0.0777], ["S", "4f", 0.4866, 0.5077, 0.797]], "relaxed_in": "r²SCAN+rVV10", "starting_structure": "a calculated one from the Alexandria database"}, "ground_state": {"method": "r²SCAN+rVV10", "program": "dft", "energy_above_hull_meV_per_atom": 71, "band_gap_eV": 0.58, "magnetic_order": "none"}, "notes_on_the_results": {"notes": ["The gap with spin–orbit coupling is HSE06's, less the 0.09 eV that the coupling takes from the gap in r²SCAN on this structure.", "The remaining notes are on the crystal's structure and ground state.", "Its Ce comes out tetravalent, with no moment, which is doubtful in a compound without N, O, F or Cl: in our tests Ce was trivalent in all 30 such compounds that had a gap and a measured structure, though most of their formulas ask for that. So the real crystal, if it exists, may have moments on Ce, and then a narrower gap or none, whatever the method's usual error."]}, "run_times": {"this_property": ["HSE06 single point with band energies (14 atoms, 54 k-points, bands at 8 k-points): 3.3 min on 32 vCPUs (AMD EPYC).", "r²SCAN single point (14 atoms, 24 k-points): 18 s on 4 vCPUs (Intel Xeon).", "r²SCAN single point (14 atoms, 120 k-points): 12 s on 16 vCPUs (Intel Xeon).", "r²SCAN single point with band energies, 2 runs (14 atoms, 72 k-points): 13 s (bands at 128 k-points) and 13 s (bands at 24 k-points) on 16 vCPUs (Intel Xeon).", "r²SCAN+SOC single point with band energies (14 atoms, 48 k-points, with a search for the band edges over many further k-points): 21 s on 16 vCPUs (Intel Xeon).", "Together these used 2.0 vCPU-hours.", "Of these, the runs added for a study of the band edges with spin–orbit coupling (methods run: r²SCAN, r²SCAN+SOC) used 17 vCPU-minutes.", "A calculation may also rest on runs that weren't added for it."]}}